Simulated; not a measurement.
{"formula": "MnPt7Ge2Bi2", "space_group": "I4/mmm", "property": "magnetic moments under pressure", "method": {"name": "r²SCAN, from cells of slightly less and more volume with the shape and atoms relaxed, at 0 K", "program": "dft", "known_error": "In our tests of r²SCAN on three strongly magnetic metals, the net moment's fall with pressure was within 12% of the measured one in two of them, but three times too small in YFe₂, and in 29 crystals whose d ln m/d ln V was 1 or more, another meta-GGA found no magnetic order in half, and typically differed by a factor of two in the rest."}, "notes": ["The values leave out spin–orbit coupling.", "The remaining notes are on the crystal's structure and ground state.", "r²SCAN can give a metal moments that are too large, or that the real one lacks, and can choose the wrong order."], "structure": {"cell": {"a": 3.927, "c": 30.367}, "sites": [["Mn", "2a", 0, 0, 0], ["Pt", "2b", 0, 0, 0.5], ["Pt", "4e", 0, 0, 0.3042], ["Pt", "8g", 0, 0.5, 0.0656], ["Ge", "4e", 0, 0, 0.3841], ["Bi", "4e", 0, 0, 0.2106]], "relaxed_in": "r²SCAN", "starting_structure": "a calculated one from the Alexandria database"}, "values": {"log_moment_slope_with_log_volume": 0.24, "hydrostatic_bulk_modulus_GPa": 133}, "ground_state": {"method": "r²SCAN", "program": "dft", "energy_above_hull_meV_per_atom": 50, "magnetic_order": "antiferromagnetic"}, "notes_on_the_results": {"notes": ["With 2% less and more volume (steps of 0.02 in ln V), and the shape and atoms relaxed, in the same magnetic order, the pressure changes by +2.80 and −2.52 GPa, which is a bulk modulus of 133 GPa. Each 1% of volume changes a by 0.33% and c by 0.34%.", "The integral of the spin density's size, which is 0.42 μB per atom, changes by −0.53% when squeezed and by +0.44% when stretched, so d ln m/d ln V is 0.24."]}, "run_times": {"this_property": ["r²SCAN relaxation in a fixed cell, 5 runs (24 atoms, 196 k-points, spin-polarised): from 84 s to 2.0 min (both of those: 3 steps) on 16 vCPUs (Intel Xeon), summing to 8.4 min."]}}